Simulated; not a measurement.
{"formula": "Mg3Co3Si8", "space_group": "F-43m", "property": "orbital make-up of the electronic states", "method": {"name": "r²SCAN, with Löwdin's projections of the states", "program": "our DFT code", "known_error": "In our tests on 61 crystals, our DFT code and VASP agreed within 0.05 eV on a centre and 1 point on a share nine times in ten, but another choice of orbitals often changes a share by 10 to 60% of itself, and typically moves a centre by 0.1 eV, or by 0.3 for an early metal's d and 0.7 for a metal's p."}, "notes": ["Our DFT code projects the states on free atoms' orbitals, made orthogonal by Löwdin's method, and our own script averages over energy, so counts and shares are approximate.", "A shell's centre is the mean energy of the middle 80% of its filled states, over all its element's atoms, and its marks are the means around their 10% and 90% points. Its count includes its share of the bonds, so a formally empty shell has one too.", "Energies are from the Fermi level, and states are counted down to −12 eV, or −17 for Si 3p. A shell may have gaps between its marks, so its centre is a mean and needn't be a level. Weight in a distant band can pull a mark far out, and the centre too.", "Densities of states are of both spins, and are converged to about 5%, except beside narrow peaks and in dips. Those at the Fermi level are averaged over about 0.1 eV, so beside a steep edge they take in its tail.", "The rest of the states lies in shells that aren't named, such as most elements' outer s, or in no orbital, as between the atoms. Most metals' empty p shells aren't projected on, so their neighbours' counts and shares take in part of that weight.", "The remaining notes are on the crystal's structure and ground state.", "r²SCAN puts the magnetic metals Cr, Fe and Co too low in energy beside many of their compounds, so one that has been made can seem unstable, most of all where that element is among its competing phases."], "values": {"filled_shells": {"Co 3d": {"electrons_per_atom": 8.1, "centre_eV": -1.96, "lower_mark_eV": -3.9, "upper_mark_eV": -0.7}, "Si 3p": {"electrons_per_atom": 3.0, "centre_eV": -3.96, "lower_mark_eV": -8.8, "upper_mark_eV": -0.8}}, "states_at_the_fermi_level_per_eV_per_atom": 0.4, "mean_states_per_eV_per_atom_in_ranges_from_the_fermi_level": {"−1.5 to 0 eV": 0.77, "−0.3 to 0 eV": 0.46, "0 to 0.3 eV": 0.23, "0 to 1.5 eV": 0.21}, "shares_at_the_fermi_level_percent": {"Si 3p": 47, "Co 3d": 30, "the rest": 23}, "states_at_the_fermi_level_per_eV_per_atom_of_its_element": {"Co 3d": 0.55, "Si 3p": 0.33}}, "structure": {"cell": {"a": 11.716}, "sites": [["Mg", "4a", 0, 0, 0], ["Mg", "4c", 0.25, 0.25, 0.25], ["Mg", "16e", 0.6475, 0.6475, 0.6475], ["Co", "24f", 0.2536, 0, 0], ["Si", "16e", 0.4247, 0.4247, 0.4247], ["Si", "48h", 0.1766, 0.1766, 0.021]], "relaxed_in": "r²SCAN", "starting_structure": "a guess, made by putting other elements into another crystal's structure, and relaxing or resizing it with learned potentials"}, "ground_state": {"method": "r²SCAN", "program": "our DFT code", "energy_above_hull_meV_per_atom": 96, "magnetic_order": "none"}, "notes_on_the_results": {"notes": ["Within 1.5 eV of the Fermi level the density of states, per eV and atom and averaged over about 0.1 eV, is highest (1.30) at −1.30 eV. It stays above half of that from −1.58 to −0.88 eV, which reaches beyond those 1.5 eV. Unaveraged, it is under 0.002, as in a gap or a very light band, from about +0.43 to +0.83 eV.", "The remaining notes are on the crystal's structure and ground state.", "The ground state's Fermi level lies about 0.5 eV below a gap of about 0.3 eV, with 2 holes between them for every 28 atoms."]}, "run_times": {"this_property": ["Our DFT code, r²SCAN single point with density of states (28 atoms, 6×6×6 k-mesh, 10×10×10 k-mesh for the density of states): 86 s on 16 vCPUs (Intel Xeon)."]}}